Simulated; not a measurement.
{"formula": "YSc2SnC", "space_group": "P4/mmm", "property": "orbital make-up of the electronic states", "method": {"name": "r²SCAN, with Löwdin's projections of the states", "program": "our DFT code", "known_error": "In our tests on 61 crystals, our DFT code and VASP agreed within 0.05 eV on a centre and 1 point on a share nine times in ten, but another choice of orbitals often changes a share by 10 to 60% of itself, and typically moves a centre by 0.1 eV, or by 0.3 for an early metal's d and 0.7 for a metal's p."}, "notes": ["Our DFT code projects the states on free atoms' orbitals, made orthogonal by Löwdin's method, and our own script averages over energy, so counts and shares are approximate.", "A shell's centre is the mean energy of the middle 80% of its filled states, over all its element's atoms, and its marks are the means around their 10% and 90% points. Its count includes its share of the bonds, so a formally empty shell has one too.", "Energies are from the Fermi level, and states are counted down to −17 eV. A shell may have gaps between its marks, so its centre is a mean and needn't be a level. Weight in a distant band can pull a mark far out, and the centre too.", "Densities of states are of both spins, and are converged to about 5%, except beside narrow peaks and in dips. Those at the Fermi level are averaged over about 0.1 eV, so beside a steep edge they take in its tail.", "The rest of the states lies in shells that aren't named, such as most elements' outer s, or in no orbital, as between the atoms. Most metals' empty p shells aren't projected on, so their neighbours' counts and shares take in part of that weight.", "The d shells of Y and Sc are wide enough to take in part of the neighbours' states, so their weight in the filled states and at the Fermi level can be too high.", "These states are calculated without spin–orbit coupling, which would split Sn 5p."], "values": {"filled_shells": {"Y 4d": {"electrons_per_atom": 2.2, "centre_eV": null, "lower_mark_eV": null, "upper_mark_eV": -0.7}, "Sc 3d": {"electrons_per_atom": 1.8, "centre_eV": -2.31, "lower_mark_eV": null, "upper_mark_eV": -0.3}, "Sn 5s": {"electrons_per_atom": 1.4, "centre_eV": -8.01, "lower_mark_eV": -8.4, "upper_mark_eV": -6.9}, "Sn 5p": {"electrons_per_atom": 3.3, "centre_eV": -2.67, "lower_mark_eV": -4.2, "upper_mark_eV": -1.9}, "C 2p": {"electrons_per_atom": 3.5, "centre_eV": -2.82, "lower_mark_eV": -4.2, "upper_mark_eV": -1.9}}, "states_at_the_fermi_level_per_eV_per_atom": 0.5, "mean_states_per_eV_per_atom_in_ranges_from_the_fermi_level": {"−1.5 to 0 eV": 0.19, "−0.3 to 0 eV": 0.4, "0 to 0.3 eV": 0.55, "0 to 1.5 eV": 0.93}, "shares_at_the_fermi_level_percent": {"Sc 3d": 68, "Y 4d": 25, "C 2p": 1, "Sn 5p": 1, "the rest": 5}, "states_at_the_fermi_level_per_eV_per_atom_of_its_element": {"Y 4d": 0.61, "Sc 3d": 0.84, "Sn 5s": 0.003, "Sn 5p": 0.013, "C 2p": 0.034}}, "structure": {"cell": {"a": 4.565, "c": 4.841}, "sites": [["Y", "1a", 0, 0, 0], ["Sc", "2e", 0, 0.5, 0.5], ["Sn", "1c", 0.5, 0.5, 0], ["C", "1b", 0, 0, 0.5]], "relaxed_in": "r²SCAN", "starting_structure": "a calculated one from the Alexandria database"}, "ground_state": {"method": "r²SCAN", "program": "our DFT code", "energy_above_hull_meV_per_atom": 26, "magnetic_order": "none"}, "notes_on_the_results": {"notes": ["Part of Y 4d lies far down, among the s bands, which pull its lower mark down to −8.0 eV, and can pull its centre too, which comes out at −2.94 eV, so neither is given as a value.", "Part of Sc 3d lies far down, among the s bands, which pull its lower mark down to −6.3 eV, so that isn't given as a value.", "Within 1.5 eV of the Fermi level the density of states, per eV and atom and averaged over about 0.1 eV, is highest (1.32) at +1.35 eV. Within 1.5 eV of the Fermi level it is lowest (0.041) at −0.90 eV."]}, "run_times": {"this_property": ["Our DFT code, r²SCAN single point with density of states (5 atoms, 8×8×8 k-mesh, 3,150-point k-mesh for the density of states): 30 s on 4 vCPUs (AMD EPYC)."]}}